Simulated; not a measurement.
{"formula": "SrP2O6", "space_group": "P2_1", "property": "electric field gradients and quadrupole couplings", "method": {"name": "r²SCAN", "program": "dft", "known_error": "In our tests on 74 crystals, 83 quadrupole couplings of various elements lay typically 10% from the measured ones, and within 25% four times in five, though small ones can be far off."}, "notes": ["The gradients are for atoms at rest. Vzz is the tensor's principal value of largest size. A coupling is the size of eQVzz/h, for the isotope's tabulated quadrupole moment Q (Stone, IAEA, INDC(NDS)-0833, 2021). A site's number counts its element's sites in the structure's order.", "The remaining notes are on the crystal's structure and ground state.", "A real form can lie above another if it is made at high pressure or temperature. DFT can also misrank two forms, as r²SCAN puts rutile above anatase, and hcp Co above bcc.", "The gap in r²SCAN is typically 20 to 30% too narrow, by our tests."], "structure": {"cell": {"a": 7.392, "b": 18.676, "c": 7.394, "beta": 90.05}, "sites": [["Sr", "2a", 0.0071, 0, 0.0074], ["Sr", "2a", 0.0082, 0.374, 0.493], ["Sr", "2a", 0.494, 0.7487, 0.5083], ["Sr", "2a", 0.4945, 0.6237, 0.0084], ["P", "2a", 0.0093, 0.1721, 0.9459], ["P", "2a", 0.0093, 0.2028, 0.5472], ["P", "2a", 0.0551, 0.0477, 0.4891], ["P", "2a", 0.052, 0.3266, 0.0129], ["P", "2a", 0.4544, 0.0776, 0.4863], ["P", "2a", 0.4534, 0.2967, 0.0118], ["P", "2a", 0.4904, 0.422, 0.5482], ["P", "2a", 0.4877, 0.4519, 0.949], ["O", "2a", 0.032, 0.8726, 0.8451], ["O", "2a", 0.032, 0.5009, 0.6498], ["O", "2a", 0.0415, 0.7495, 0.9772], ["O", "2a", 0.041, 0.6243, 0.5216], ["O", "2a", 0.0503, 0.3565, 0.8265], ["O", "2a", 0.0597, 0.0192, 0.6767], ["O", "2a", 0.0808, 0.1893, 0.7476], ["O", "2a", 0.16, 0.7462, 0.4537], ["O", "2a", 0.1657, 0.139, 0.0418], ["O", "2a", 0.1596, 0.6284, 0.0572], ["O", "2a", 0.165, 0.2348, 0.4484], ["O", "2a", 0.2531, 0.0648, 0.4165], ["O", "2a", 0.2523, 0.3103, 0.08], ["O", "2a", 0.3214, 0.8941, 0.4523], ["O", "2a", 0.3283, 0.4828, 0.0437], ["O", "2a", 0.3454, 0.9967, 0.0486], ["O", "2a", 0.3513, 0.3757, 0.4603], ["O", "2a", 0.42, 0.4363, 0.7484], ["O", "2a", 0.4467, 0.6076, 0.6715], ["O", "2a", 0.4571, 0.1224, 0.6535], ["O", "2a", 0.4578, 0.8745, 0.9767], ["O", "2a", 0.46, 0.7508, 0.8475], ["O", "2a", 0.4569, 0.2678, 0.8244], ["O", "2a", 0.4778, 0.4996, 0.4579]], "relaxed_in": "r²SCAN", "starting_structure": "a calculated one from the Materials Project"}, "values": {"sites": {"Sr1": {"Vzz_1e21_V_per_m2": 5.69, "asymmetry": 0.11, "isotope": "87Sr", "quadrupole_coupling_size_MHz": 42.0, "highest_NQR_line_MHz": 6.99}, "Sr2": {"Vzz_1e21_V_per_m2": 5.84, "asymmetry": 0.2, "isotope": "87Sr", "quadrupole_coupling_size_MHz": 43.1, "highest_NQR_line_MHz": 7.16}, "Sr3": {"Vzz_1e21_V_per_m2": 5.84, "asymmetry": 0.13, "isotope": "87Sr", "quadrupole_coupling_size_MHz": 43.0, "highest_NQR_line_MHz": 7.16}, "Sr4": {"Vzz_1e21_V_per_m2": 5.75, "asymmetry": 0.08, "isotope": "87Sr", "quadrupole_coupling_size_MHz": 42.4, "highest_NQR_line_MHz": 7.07}, "P1": {"Vzz_1e21_V_per_m2": -7.06, "asymmetry": 0.73}, "P2": {"Vzz_1e21_V_per_m2": -7.04, "asymmetry": 0.74}, "P3": {"Vzz_1e21_V_per_m2": -7.17, "asymmetry": 0.67}, "P4": {"Vzz_1e21_V_per_m2": -7.14, "asymmetry": 0.68}, "P5": {"Vzz_1e21_V_per_m2": -7.11, "asymmetry": 0.73}, "P6": {"Vzz_1e21_V_per_m2": -7.17, "asymmetry": 0.69}, "P7": {"Vzz_1e21_V_per_m2": -7.21, "asymmetry": 0.68}, "P8": {"Vzz_1e21_V_per_m2": -7.15, "asymmetry": 0.72}, "O1": {"Vzz_1e21_V_per_m2": 7.89, "asymmetry": 0.16, "Vzz_axis": "towards a neighbouring P", "isotope": "17O", "quadrupole_coupling_size_MHz": 4.88, "highest_NQR_line_MHz": 1.46}, "O2": {"Vzz_1e21_V_per_m2": 7.86, "asymmetry": 0.12, "Vzz_axis": "towards a neighbouring P", "isotope": "17O", "quadrupole_coupling_size_MHz": 4.86, "highest_NQR_line_MHz": 1.46}, "O3": {"Vzz_1e21_V_per_m2": 13.7, "asymmetry": 0.38, "Vzz_axis": "at 23° to its shortest bond (to P)", "isotope": "17O", "quadrupole_coupling_size_MHz": 8.48, "highest_NQR_line_MHz": 2.47}, "O4": {"Vzz_1e21_V_per_m2": 13.7, "asymmetry": 0.37, "Vzz_axis": "at 23° to its shortest bond (to P)", "isotope": "17O", "quadrupole_coupling_size_MHz": 8.46, "highest_NQR_line_MHz": 2.47}, "O5": {"Vzz_1e21_V_per_m2": 7.77, "asymmetry": 0.13, "Vzz_axis": "towards a neighbouring P", "isotope": "17O", "quadrupole_coupling_size_MHz": 4.81, "highest_NQR_line_MHz": 1.44}, "O6": {"Vzz_1e21_V_per_m2": 7.76, "asymmetry": 0.11, "Vzz_axis": "towards a neighbouring P", "isotope": "17O", "quadrupole_coupling_size_MHz": 4.8, "highest_NQR_line_MHz": 1.44}, "O7": {"Vzz_1e21_V_per_m2": 13.9, "asymmetry": 0.23, "Vzz_axis": "at 19° to its shortest bond (to P)", "isotope": "17O", "quadrupole_coupling_size_MHz": 8.59, "highest_NQR_line_MHz": 2.55}, "O8": {"Vzz_1e21_V_per_m2": 7.8, "asymmetry": 0.1, "Vzz_axis": "towards a neighbouring P", "isotope": "17O", "quadrupole_coupling_size_MHz": 4.83, "highest_NQR_line_MHz": 1.45}, "O9": {"Vzz_1e21_V_per_m2": 7.7, "asymmetry": 0.19, "Vzz_axis": "towards a neighbouring P", "isotope": "17O", "quadrupole_coupling_size_MHz": 4.77, "highest_NQR_line_MHz": 1.42}, "O10": {"Vzz_1e21_V_per_m2": 7.8, "asymmetry": 0.06, "Vzz_axis": "towards a neighbouring P", "isotope": "17O", "quadrupole_coupling_size_MHz": 4.83, "highest_NQR_line_MHz": 1.45}, "O11": {"Vzz_1e21_V_per_m2": 7.72, "asymmetry": 0.22, "Vzz_axis": "towards a neighbouring P", "isotope": "17O", "quadrupole_coupling_size_MHz": 4.78, "highest_NQR_line_MHz": 1.42}, "O12": {"Vzz_1e21_V_per_m2": 14.0, "asymmetry": 0.2, "Vzz_axis": "at 19° to its shortest bond (to P)", "isotope": "17O", "quadrupole_coupling_size_MHz": 8.65, "highest_NQR_line_MHz": 2.57}, "O13": {"Vzz_1e21_V_per_m2": 14.2, "asymmetry": 0.19, "Vzz_axis": "at 18° to its shortest bond (to P)", "isotope": "17O", "quadrupole_coupling_size_MHz": 8.77, "highest_NQR_line_MHz": 2.61}, "O14": {"Vzz_1e21_V_per_m2": 7.72, "asymmetry": 0.12, "Vzz_axis": "towards a neighbouring P", "isotope": "17O", "quadrupole_coupling_size_MHz": 4.78, "highest_NQR_line_MHz": 1.43}, "O15": {"Vzz_1e21_V_per_m2": 7.74, "asymmetry": 0.24, "Vzz_axis": "towards a neighbouring P", "isotope": "17O", "quadrupole_coupling_size_MHz": 4.79, "highest_NQR_line_MHz": 1.42}, "O16": {"Vzz_1e21_V_per_m2": 7.82, "asymmetry": 0.09, "Vzz_axis": "towards a neighbouring P", "isotope": "17O", "quadrupole_coupling_size_MHz": 4.84, "highest_NQR_line_MHz": 1.45}, "O17": {"Vzz_1e21_V_per_m2": 7.82, "asymmetry": 0.14, "Vzz_axis": "towards a neighbouring P", "isotope": "17O", "quadrupole_coupling_size_MHz": 4.84, "highest_NQR_line_MHz": 1.45}, "O18": {"Vzz_1e21_V_per_m2": 14.1, "asymmetry": 0.2, "Vzz_axis": "at 19° to its shortest bond (to P)", "isotope": "17O", "quadrupole_coupling_size_MHz": 8.71, "highest_NQR_line_MHz": 2.59}, "O19": {"Vzz_1e21_V_per_m2": 7.78, "asymmetry": 0.26, "Vzz_axis": "towards a neighbouring P", "isotope": "17O", "quadrupole_coupling_size_MHz": 4.81, "highest_NQR_line_MHz": 1.42}, "O20": {"Vzz_1e21_V_per_m2": 7.85, "asymmetry": 0.13, "Vzz_axis": "towards a neighbouring P", "isotope": "17O", "quadrupole_coupling_size_MHz": 4.86, "highest_NQR_line_MHz": 1.45}, "O21": {"Vzz_1e21_V_per_m2": 13.6, "asymmetry": 0.39, "Vzz_axis": "at 22° to its shortest bond (to P)", "isotope": "17O", "quadrupole_coupling_size_MHz": 8.44, "highest_NQR_line_MHz": 2.46}, "O22": {"Vzz_1e21_V_per_m2": 7.86, "asymmetry": 0.2, "Vzz_axis": "towards a neighbouring P", "isotope": "17O", "quadrupole_coupling_size_MHz": 4.87, "highest_NQR_line_MHz": 1.45}, "O23": {"Vzz_1e21_V_per_m2": 7.77, "asymmetry": 0.15, "Vzz_axis": "towards a neighbouring P", "isotope": "17O", "quadrupole_coupling_size_MHz": 4.81, "highest_NQR_line_MHz": 1.44}, "O24": {"Vzz_1e21_V_per_m2": 13.6, "asymmetry": 0.38, "Vzz_axis": "at 23° to its shortest bond (to P)", "isotope": "17O", "quadrupole_coupling_size_MHz": 8.42, "highest_NQR_line_MHz": 2.46}}}, "ground_state": {"method": "r²SCAN", "program": "dft", "energy_above_hull_meV_per_atom": 13, "magnetic_order": "none"}, "notes_on_the_results": {"notes": ["By Löwdin's projections, O12's p orbital along the axis of Vzz holds 1.48 electrons, and the two across it 1.81 each on average; O13's p orbital along the axis of Vzz holds 1.48 electrons, and the two across it 1.82 each on average; O18's p orbital along the axis of Vzz holds 1.48 electrons, and the two across it 1.82 each on average. These counts move charge from anions to cations, so they compare only between sites with like neighbours, and to about 0.03 electron. In our tests such counts followed large changes of a gradient, but not always those of about 10%.", "The remaining notes are on the crystal's structure and ground state.", "The crystal lies 13 meV per atom above another structure of this formula, a measured one (COD 8104077) in space group P2_1/c."]}, "run_times": {"this_property": ["r²SCAN single point with electric field gradients (72 atoms, 36 k-points): 58 s on 16 vCPUs (AMD EPYC).", "r²SCAN single point (72 atoms, 36 k-points): 1.9 min on 16 vCPUs (AMD EPYC).", "Together these used 45 vCPU-minutes."]}}